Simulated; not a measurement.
{"formula": "Ti2MoP2", "space_group": "P4/mbm", "property": "plasma frequency and Fermi velocity", "method": {"name": "r²SCAN", "program": "The DFT code and BoltzTraP2 26.3.1", "known_error": "In our tests on 28 metals, its plasma frequencies missed the measured ones by 13% in the median and were mostly too high, most of all in the magnets Fe and FeSn, at 1.7 and 2.6 times the measured."}, "notes": ["BoltzTraP2 interpolated the bands from 360 irreducible k-points. The sums over the Fermi surface are at 300 K, without spin–orbit coupling. The plasma frequency is Drude's, unscreened. All electrons are taken to have one mean free path λ, which isn't calculated. Correlations that make electrons heavier are left out."], "values": {"plasma_frequency_eV": 4.43, "rms_fermi_velocity_1e5_m_per_s": 4.6, "resistivity_times_mean_free_path_1e-16_ohm_m2": 11.9, "lowest_plasma_frequency_eV": 4.3, "highest_plasma_frequency_eV": 4.68, "resistivity_times_mean_free_path_along_best_axis_1e-16_ohm_m2": 9.91, "resistivity_times_mean_free_path_along_worst_axis_1e-16_ohm_m2": 13.3}, "structure": {"cell": {"a": 6.391, "c": 3.453}, "sites": [["Ti", "4g", 0.16, 0.66, 0], ["Mo", "2b", 0, 0, 0.5], ["P", "4h", 0.3607, 0.8607, 0.5]], "relaxed_in": "r²SCAN", "starting_structure": "a calculated one from the Alexandria database"}, "ground_state": {"method": "r²SCAN", "program": "dft", "energy_above_hull_meV_per_atom": 105, "magnetic_order": "none"}, "notes_on_the_results": {"notes": ["The plasma frequency is 4.30 eV in the ab plane and 4.68 along c, with a root mean square of 4.43. On their own k-mesh, these sums have 0.50 states per eV and atom at the Fermi level.", "The resistivity times λ is 13.3 × 10⁻¹⁶ Ω m² in the ab plane and 9.91 along c, with a harmonic mean of 11.9."]}, "run_times": {"this_property": ["r²SCAN single point with band energies (10 atoms, 300 k-points, bands at 64 k-points): 7 s on 4 vCPUs (AMD EPYC).", "r²SCAN single point with band energies, 4 runs (10 atoms, 300 k-points): from 5 s (bands at 156 k-points) to 20 s (bands at 320 k-points) on 16 vCPUs, summing to 49 s.", "BoltzTraP2, band interpolation and Boltzmann transport, 3 runs (10 atoms, 6 bands): from 5 s (64 irreducible k-points) to 6 s (360 irreducible k-points) on 4 vCPUs (AMD EPYC), summing to 16 s.", "Together these used 15 vCPU-minutes."]}}